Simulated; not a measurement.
{"formula": "FeNi3Rh2", "space_group": "C2/m", "property": "Bader charges", "method": {"name": "r²SCAN, with Bader's analysis of the density", "program": "our DFT code", "known_error": "In our tests on over 100 crystals, our DFT code's and VASP's mean charges of an element differed by 0.01 e in the median, and by about 0.3 e at most, in perchlorates, where our DFT code's match a calculation with all the electrons."}, "notes": ["Sites are numbered by element in the order of the structure's list, and are given only where an element's atoms differ by 0.05 e or more.", "A Bader charge is not an oxidation state: in a salt it's usually smaller, and in an alloy it also counts how the atoms share the space.", "Our own script averages the atoms' charges, and gives any maximum of the density on a bond between two like atoms of a non-metal or metalloid to those atoms.", "Electrons between the atoms, as in an electride, count as an atom's unless the density has a maximum there.", "The remaining notes are on the crystal's structure and ground state.", "r²SCAN puts the magnetic metals Cr, Fe and Co too low in energy beside many of their compounds, so one that has been made can seem unstable, most of all where that element is among its competing phases.", "r²SCAN can give a metal moments that are too large, or that the real one lacks, and can choose the wrong order."], "structure": {"cell": {"a": 12.561, "b": 2.623, "c": 4.446, "beta": 95.69}, "sites": [["Fe", "2a", 0, 0, 0], ["Ni", "2d", 0, 0.5, 0.5], ["Ni", "4i", 0.1629, 0, 0.3928], ["Rh", "4i", 0.3356, 0, 0.1166]], "relaxed_in": "r²SCAN", "starting_structure": "a calculated one from the Alexandria database"}, "values": {"mean_charges_e": {"Fe": 0.57, "Ni": 0.05, "Rh": -0.37}, "charges_of_unlike_sites_e": {"Ni1": -0.02, "Ni2": 0.09}, "mean_basin_volumes_Å3": {"Fe": 10.3, "Ni": 11.1, "Rh": 14.6}}, "ground_state": {"method": "r²SCAN", "program": "our DFT code", "energy_above_hull_meV_per_atom": 65, "magnetic_order": "ferromagnetic"}, "run_times": {"this_property": ["Our DFT code, r²SCAN single point with Bader charges (6 atoms, 1,200 k-points, spin-polarised): 49 s on 16 vCPUs (AMD EPYC)."]}}